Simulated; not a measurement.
{"formula": "CoP", "space_group": "Pnma", "property": "relaxed structure and ground state", "method": {"name": "vdW-DF3-opt2", "program": "VASP 6.6.1", "in_general": "The crystal is relaxed with density functional theory in VASP, a plane-wave PAW code, using vdW-DF3-opt2, a nonlocal van der Waals functional, with spin. DFT starts from a learned potential's guess (PET-MAD or PET-OMat) where that lies near the starting structure, and from the starting structure too where the guess goes far. A few collinear magnetic orders are tried wherever a moment survives, and the relaxation keeps the starting symmetry unless such an order lowers it. All this is at 0 K, for perfectly ordered crystals, without zero-point energy, spin–orbit coupling or a Hubbard U. VASP gives the energies, forces and stresses, and our own optimiser moves the atoms and the cell, with the stress corrected for the finite cutoff."}, "values": {"volume_Å3_per_atom": 11.35, "density_g_per_cm3": 6.57, "formation_energy_eV_per_atom": -0.627, "band_gap_eV": 0.0, "magnetic_order": "none"}, "structure": {"cell": {"a": 5.052, "b": 3.26, "c": 5.516}, "sites": [["Co", "4c", 0.0003, 0.25, 0.1965], ["P", "4c", 0.1927, 0.25, 0.5832]], "relaxed_in": "vdW-DF3-opt2", "starting_structure": "a measured one from the Crystallography Open Database", "before_relaxation": {"space_group": "Pnma", "cell": {"a": 5.076, "b": 3.281, "c": 5.599}, "sites": [["Co", "4c", 0.005, 0.25, 0.2], ["P", "4c", 0.19, 0.25, 0.57]]}}, "measured": ["Measured at an unlisted temperature: a = 5.076 Å, b = 3.281 Å and c = 5.599 Å (Wyckoff, Crystal Structures, volume 1, 1963; COD 9008928). The relaxed volume is 2.6% smaller. In the measured cell, the relaxed fractional coordinates put every atom within 0.08 Å of its measured place."], "notes_on_the_results": {"notes": ["Relaxed CoP: space group Pnma, 8 atoms in the primitive cell, 11.35 Å³ per atom, 6.57 g/cm³", "Neighbours: Co has 6 P at 2.19 to 2.34 Å and 4 Co (2 at 2.59 and 2 at 2.71 Å) [CoP₆ octahedron, angles 72 to 106°]. P has 6 Co at 2.19 to 2.34 Å.", "Formation energy: −0.627 eV per atom, from ferromagnetic hcp Co (space group P6_3/mmc) and black P (space group Cmce; measured enthalpies usually start from red P or else from white P, which lies higher).", "Magnetism: no moments. No lower state came from starting with parallel or opposed spins.", "Band gap (vdW-DF3-opt2): none, so it is a metal. The density of states at the Fermi level, averaged over about 0.1 eV, is 0.52 per eV per atom."]}, "run_times": {"this_calculation": ["VASP, vdW-DF3-opt2 single point, 9 runs (8 atoms): from 41 s (240 k-points, light settings) to 1.7 min (240 k-points, spin-polarised, light settings) on 16 vCPUs, summing to 11 min.", "VASP, vdW-DF3-opt2 single point, 2 runs (16 atoms, 120 k-points, spin-polarised, light settings): 1.9 to 2.1 min each on 32 vCPUs.", "The learned potential PET-OMat, finite-difference Hessian to precondition DFT's relaxation, 2 runs (8 atoms): 9 s each on 4 vCPUs (Intel Xeon).", "VASP, vdW-DF3-opt2 relaxation, 2 runs (8 atoms, 3 steps): 2.5 min (224 k-points) and 3.1 min (504 k-points) on 16 vCPUs (Intel Xeon).", "VASP, vdW-DF3-opt2 single point with band energies (8 atoms, 504 k-points, bands at 225 k-points): 3.0 min on 16 vCPUs (AMD EPYC).", "Together these used 7.4 vCPU-hours."]}}